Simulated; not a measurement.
{"formula": "Ti5Mn4Al", "space_group": "P4/mmm", "property": "orbital make-up of the electronic states", "method": {"name": "r²SCAN, with Löwdin's projections of the states", "program": "our DFT code", "known_error": "In our tests on 61 crystals, our DFT code and VASP agreed within 0.05 eV on a centre and 1 point on a share nine times in ten, but another choice of orbitals often changes a share by 10 to 60% of itself, and typically moves a centre by 0.1 eV, or by 0.3 for an early metal's d and 0.7 for a metal's p."}, "notes": ["Our DFT code projects the states on free atoms' orbitals, made orthogonal by Löwdin's method, and our own script averages over energy, so counts and shares are approximate.", "A shell's centre is the mean energy of the middle 80% of its filled states, over all its element's atoms, and its marks are the means around their 10% and 90% points. Its count includes its share of the bonds, so a formally empty shell has one too.", "Energies are from the Fermi level, and states are counted down to −12 eV, or −17 for Ti 3d and Al 3p. A shell may have gaps between its marks, so its centre is a mean and needn't be a level. Weight in a distant band can pull a mark far out, and the centre too.", "Densities of states are of both spins, and are converged to about 5%, except beside narrow peaks and in dips. Those at the Fermi level are averaged over about 0.1 eV, so beside a steep edge they take in its tail.", "The rest of the states lies in shells that aren't named, such as most elements' outer s, or in no orbital, as between the atoms. Most metals' empty p shells aren't projected on, so their neighbours' counts and shares take in part of that weight.", "The remaining notes are on the crystal's structure and ground state.", "r²SCAN can give a metal moments that are too large, or that the real one lacks, and can choose the wrong order."], "caution": "The crystal's structure or ground state is in some doubt; see the notes after the results.", "structure": {"cell": {"a": 3.037, "c": 15.271}, "sites": [["Ti", "1a", 0, 0, 0], ["Ti", "2g", 0, 0, 0.2019], ["Ti", "2g", 0, 0, 0.386], ["Mn", "2h", 0.5, 0.5, 0.098], ["Mn", "2h", 0.5, 0.5, 0.2991], ["Al", "1d", 0.5, 0.5, 0.5]], "relaxed_in": "r²SCAN", "starting_structure": "a calculated one from the Alexandria database"}, "values": {"filled_shells": {"Ti 3d": {"electrons_per_atom": 3.0, "centre_eV": -1.76, "lower_mark_eV": -3.4, "upper_mark_eV": -0.4}, "Mn 3d": {"electrons_per_atom": 5.9, "centre_eV": -1.73, "lower_mark_eV": -3.0, "upper_mark_eV": -0.5}, "Al 3p": {"electrons_per_atom": 2.5, "centre_eV": -2.86, "lower_mark_eV": -6.1, "upper_mark_eV": -0.8}}, "states_at_the_fermi_level_per_eV_per_atom": 0.67, "mean_states_per_eV_per_atom_in_ranges_from_the_fermi_level": {"−1.5 to 0 eV": 1.3, "−0.3 to 0 eV": 0.9, "0 to 0.3 eV": 0.51, "0 to 1.5 eV": 0.77}, "shares_at_the_fermi_level_percent": {"Mn 3d": 43, "Ti 3d": 40, "Al 3p": 3, "the rest": 14}, "states_at_the_fermi_level_per_eV_per_atom_of_its_element": {"Ti 3d": 0.53, "Mn 3d": 0.72, "Al 3p": 0.2}}, "ground_state": {"method": "r²SCAN", "program": "our DFT code", "energy_above_hull_meV_per_atom": 22, "magnetic_order": "ferrimagnetic", "kind_of_order_is_decided_in_this_method": false}, "notes_on_the_results": {"notes": ["Within 1.5 eV of the Fermi level the density of states, per eV and atom and averaged over about 0.1 eV, is highest (1.75) at −1.35 eV. Within 1.5 eV of the Fermi level it is lowest (0.44) at +0.35 eV.", "The remaining notes are on the crystal's structure and ground state.", "The magnetic order is undecided, since the lowest states are too close to rank with confidence."]}, "run_times": {"this_property": ["Our DFT code, r²SCAN single point with density of states (10 atoms, 432 k-points, 2,420-point k-mesh for the density of states, spin-polarised): 50 s on 16 vCPUs (AMD EPYC)."]}}